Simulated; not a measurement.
{"formula": "Sr4Al5", "space_group": "P6_3/mmc", "property": "electric field gradients and quadrupole couplings", "method": {"name": "r²SCAN", "program": "dft", "known_error": "In our tests on 74 crystals, 83 quadrupole couplings of various elements lay typically 10% from the measured ones, and within 25% four times in five, though small ones can be far off."}, "notes": ["The gradients are for atoms at rest. Vzz is the tensor's principal value of largest size. A coupling is the size of eQVzz/h, for the isotope's tabulated quadrupole moment Q (Stone, IAEA, INDC(NDS)-0833, 2021). A site's number counts its element's sites in the structure's order."], "caution": "Some of these results are doubtful; see the notes after them.", "values": {"sites": {"Sr1": {"Vzz_1e21_V_per_m2": 0.98, "asymmetry": 0.0, "isotope": "87Sr", "quadrupole_coupling_size_MHz": 7.26, "highest_NQR_line_MHz": 1.21}, "Sr2": {"Vzz_1e21_V_per_m2": -5.29, "asymmetry": 0.0, "isotope": "87Sr", "quadrupole_coupling_size_MHz": 39.0, "highest_NQR_line_MHz": 6.51}, "Al1": {"Vzz_1e21_V_per_m2": -0.44, "asymmetry": 0.0, "Vzz_axis": "along c", "isotope": "27Al", "quadrupole_coupling_size_MHz": 1.57, "highest_NQR_line_MHz": 0.471}, "Al2": {"Vzz_1e21_V_per_m2": 0.94, "asymmetry": 0.89, "Vzz_axis": "at right angles to c", "isotope": "27Al", "quadrupole_coupling_size_MHz": 3.32, "highest_NQR_line_MHz": 0.893}}}, "structure": {"cell": {"a": 5.879, "c": 17.274}, "sites": [["Sr", "4e", 0, 0, 0.1437], ["Sr", "4f", "1/3", "2/3", 0.0674], ["Al", "4f", "1/3", "2/3", 0.6281], ["Al", "6h", 0.4941, 0.9882, 0.25]], "relaxed_in": "r²SCAN", "starting_structure": "a guess, made by putting other elements into another crystal's structure, and relaxing or resizing it with learned potentials"}, "ground_state": {"method": "r²SCAN", "program": "dft", "energy_above_hull_meV_per_atom": 0, "magnetic_order": "none"}, "notes_on_the_results": {"notes": ["By Löwdin's projections, Al1's p orbital along the axis of Vzz holds 0.81 electrons, and the two across it 0.79 each on average; Al2's p orbital along the axis of Vzz holds 0.65 electrons, and the two across it 0.78 each on average. These counts move charge from anions to cations, so they compare only between sites with like neighbours, and to about 0.03 electron. In our tests an imbalance of under 0.2 electron followed the gradient poorly.", "At Sr1 and Sr2, a coarser mesh of k-points may change the gradient by up to a quarter, or by 0.04 × 10²¹ V/m² where it is small.", "Where the asymmetry is near 1, Vzz's sign and axis say little."]}, "run_times": {"this_property": ["r²SCAN single point with electric field gradients, 2 runs (18 atoms): 4 s (243 k-points) and 12 s (484 k-points) on 16 vCPUs (AMD EPYC).", "r²SCAN single point (18 atoms, 243 k-points): 8 s on 16 vCPUs (AMD EPYC).", "Together these used 6.4 vCPU-minutes."]}}